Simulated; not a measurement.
{"formula": "CaMg2", "space_group": "I4/mmm", "property": "optical response and colour of a metal", "method": {"name": "r²SCAN", "program": "dft", "known_error": "In our tests on 21 metals, its reflectance near 633 nm missed the measured one by 4 percentage points in the median, but by 19 to 28 in copper, TiN and AuAl₂, and in an earlier test by 38 in VN."}, "notes": ["The spectrum is that of independent particles, without local fields or spin–orbit coupling. The free electrons' damping isn't calculated, but taken as 0.1 eV. The transitions between bands are smeared by 0.1 eV, and their lifetimes, which would smooth peaks and dips, are left out.", "A reflectance is a flat surface's at normal incidence, and the colour is that of its mirror reflection in daylight. They and ε are means over polarisations. The film is free-standing and has that mean ε, and the sunlight is AM1.5G. The sphere is far smaller than the wavelength, and a value for a range is a mean over photon energy.", "The lowest plasmon is taken as the first energy at which ε₁ rises through zero with an ε₂ under 2, or under 5 if that zero is sharp. The strongest peak of energy loss can lie far higher. Over 8 eV ε₁ often grazes zero, so the plasmon can be many eV wide, and another zero could have counted. Its energy hasn't been tested against measurement."], "structure": {"cell": {"a": 3.699, "c": 12.333}, "sites": [["Ca", "2a", 0, 0, 0], ["Mg", "4e", 0, 0, 0.3163]], "relaxed_in": "r²SCAN", "starting_structure": "a calculated one from the Materials Project"}, "values": {"unscreened_plasma_energy_of_free_electrons_eV": 5.68, "polarisation_of_plasmon_and_onset": "none, as they are those of the mean ε", "lowest_plasmon_eV": 9.97, "interband_onset_eV": null, "reflectance_percent": {"450 nm": 77, "550 nm": 79, "633 nm": 79, "650 nm": 78}, "permittivity_at_633_nm": {"ε1": -19, "ε2": 13}, "interband_ε2": {"0.5 eV": 38, "0.75 eV": 29, "1 eV": 42, "1.25 eV": 25, "1.5 eV": 23, "2 eV": 12, "3 eV": 3.3, "5 eV": 2.0}, "plasmonic_quality_−ε1/ε2_at_633_nm": 1.5, "colour_CIELAB": {"L*": 91, "a*": 0, "b*": 1, "C*": 1}, "sunlight_absorbed_by_an_opaque_piece_percent": 23, "daylight_through_a_10_nm_film_percent": 34, "width_of_hyperbolic_range_eV": 0.0, "absorption_of_a_small_sphere_in_water_um2_per_um3": {"400 to 700 nm": 20, "700 to 1350 nm": 3.9}, "mean_interband_ε2_from_800_to_2500_nm": 31}, "ground_state": {"method": "r²SCAN", "program": "dft", "energy_above_hull_meV_per_atom": 75, "magnetic_order": "none"}, "notes_on_the_results": {"notes": ["The free electrons' plasma energy is 5.68 eV (5.6 across c and 5.8 along c). With the transitions between bands, the lowest plasmon lies at 9.97 eV, where the mean ε₁ rises through zero and ε₂, with the free electrons' part, is 0.13.", "Up to 8 eV, the mean ε₂ of the transitions between bands has local peaks of 38 at 0.5 eV, 42 at 1.0 eV and 3.2 at 4.1 eV. It is already over 1 at 0.3 eV, the lowest energy that is looked at, so no onset is given. A clear window, in which it stays under 1 just above the plasmon, is looked for only where the plasmon lies under 5 eV.", "At 633 nm, depending on the polarisation, it reflects 80% across c and 77% along c, a contrast of 3 points.", "Between 0.5 and 5 eV, a small sphere of it in water absorbs with its most prominent peak at 4.96 eV, where its cross-section for each volume is 235 μm² per μm³ and ε is −2.8 + 1.6i for the polarisation that absorbs most. The sphere's plasmon needs ε₁ near −3.5 and a small ε₂.", "The remaining notes are on the crystal's structure and ground state.", "The crystal's relaxation began in space group C2/m with 6 atoms in the primitive cell, and ended within 0.03 Å of the higher symmetry of space group I4/mmm.", "The crystal lies 75 meV per atom above another structure of this formula, a measured one (COD 4313238) in space group P6_3/mmc."]}, "run_times": {"this_property": ["r²SCAN single point with independent-particle optics (3 atoms, 768 k-points, 384-point k-mesh for the optics, 45 bands, k·p interpolation between the k-points): 56 s on 4 vCPUs (Intel Xeon)."]}}